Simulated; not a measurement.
{"subject": "Segregation of S in place of Si to the coincidence interface of Si-terminated CoSi2(111) with bcc Ta(110)", "series": ["Guests in place of Si at the coincidence interface of Si-terminated CoSi2(111) with bcc Ta(110), in which the guest changes", "S in place of Si at the interfaces of CoSi2 (fluorite), in which the other material or the faces that meet changes"], "method": "Plane-wave PAW r²SCAN, at a cutoff of 510 eV, with no spin–orbit coupling, zero-point energy or entropy. The periodic cell has 184 sites and one guest for every 1.22 nm² of the interface, 9.9 Å from its images. Its size is fixed, and its second interface, whose atoms are held, is 12.5 Å away across the CoSi2. The learned potential PET-MAD proposed forms at the interface from 65 starts. r²SCAN relaxed 6 of those forms, mostly the likeliest to be lowest. The perfect crystal, in a cell of 96 sites, was searched likewise. Throughout, the perfect crystal included, the guest replaces one Si atom. It may prefer another sort of site, which isn't compared here. A guest beside a vacancy wasn't tried, and a large one may lie lower there. Nor was it tried on the sites of the Ta or inside that, where it may lie lower. Relaxations ran to 0.015 eV/Å, looser than the program's default, on 4 k-points with a Gaussian smearing of 0.25 eV. Each energy is a single point on 23 k-points, at a smearing of 0.15 eV, with a search for lower electronic states, extrapolated to no smearing. In those the program solves a few k-points and interpolates to the rest, which isn't its default, and the search's trials take a coarser mesh. The other cells' meshes are about as dense. The other methods are such single points on r²SCAN's lowest structures, scaled to their own volume of CoSi2: PBEsol (390 eV, lengths × 0.9993) and RPBE (390 eV, lengths × 1.0144). Neighbours are an element's atoms up to 1.25 times as far as its nearest. A segregation energy is a form's energy less that of the guest's lowest form in the perfect crystal, so a negative one means that the interface binds it. Whether the guest would dissolve or precipitate isn't tested.", "known_errors": "In our tests on 6 cases at interfaces, twice the area moved the lowest segregation energy by 0.04 eV on average (8% of the mean size, and at most 0.11 eV), and the change in the work of separation by 0.07 eV on average (8% of the mean size, and at most 0.18 eV). Harder searches on other potentials found a form over 0.05 eV lower, in the bulk or at the interface, in none of 20 random cases, and on the faces in 4 of 20. None of those tests had a compound wire or SiO2. ", "lab_check": "Too few measurements could be compared to pass or fail our segregation energies at interfaces. Against the only one, a loosely measured enthalpy at Al's interface with Al₂O₃, r²SCAN bound the guest too weakly, by 57% of the measured size.", "clean_interface": {"method": "r²SCAN", "surface_cells_of_wire_and_partner": [5, 8], "angle_between_their_shortest_lattice_vectors_deg": 24.7, "wire_strain_percent": 0, "partner_principal_strains_percent": [0.5, -1.5], "wire_thickness_A": 12.5, "partner_thickness_A": 9.2, "wire_atoms_in_a_full_layer": 30, "wire_atoms_added_at_the_interface": 0, "wires_outer_layers": [{"atoms": 30, "spacing_from_the_partners_first_layer_A": 2.74}], "pairs_across_the_interface": {"Co-Ta": {"shortest_A": 2.75, "within_3.55_A": {"pairs_per_nm2": 21.3, "mean_A": 3.1}}, "Si-Ta": {"shortest_A": 2.46, "within_3.37_A": {"pairs_per_nm2": 26.2, "mean_A": 2.78}}}, "a_layer_of_the_wire": "It has 3 planes, over which its values are means. The outermost plane is 2.08 Å from the partner's first layer.", "work_of_separation_J_m2": 3.91, "work_of_parting_one_layer_within_the_wire_J_m2": 3.05, "found_by": "learned potentials' searches over translations and the number of the wire's formula units, with the lowest forms relaxed in r²SCAN. The orientation and termination were chosen, and the interface was kept sharp."}, "in_the_perfect_crystal": [{"form": "in place of Si", "r²SCAN": {"site_without_the_guest": {"neighbours": "4 Co at a mean 2.30 Å and 6 Si at a mean 2.66 Å", "Voronoi_volume_A3": 13.5}, "guest_to_neighbours_A": {"Co": [2.2, 2.2, 2.2, 2.2], "Si": [2.74, 2.74, 2.75, 2.75, 2.75, 2.76]}, "guest_Voronoi_volume_A3": 13.4, "largest_move_of_the_host_A": 0.11, "guest_Bader_charge_e": -0.65}}], "at_the_interface": [{"form": "in place of Si, 1.1 Å from the plane", "such_places_per_nm2": 1.63, "r²SCAN": {"site_without_the_guest": {"neighbours": "3 Co at a mean 2.25 Å, 2 Ta at a mean 2.65 Å and 3 Si at a mean 2.60 Å", "Voronoi_volume_A3": 13.6}, "guest_to_neighbours_A": {"Co": [2.1, 2.18, 2.2], "Ta": [2.33, 2.85], "Si": [2.63, 2.67, 2.82, 3.28]}, "guest_Voronoi_volume_A3": 13.3, "largest_move_of_the_host_A": 0.15, "guest_Bader_charge_e": -0.93, "segregation_energy_eV": -0.95}}, {"form": "in place of Si, 1.1 Å from the plane (the roomiest site)", "such_places_per_nm2": 1.63, "r²SCAN": {"site_without_the_guest": {"neighbours": "3 Co at a mean 2.27 Å, 3 Si at a mean 2.60 Å and 2 Ta at a mean 2.66 Å", "Voronoi_volume_A3": 13.8}, "guest_to_neighbours_A": {"Co": [2.09, 2.18, 2.18], "Ta": [2.32], "Si": [2.56, 2.69, 2.78]}, "guest_Voronoi_volume_A3": 13.5, "largest_move_of_the_host_A": 0.35, "guest_Bader_charge_e": -0.9, "segregation_energy_eV": -0.92}}, {"form": "in place of Si, 0.4 Å from the plane", "such_places_per_nm2": 1.63, "r²SCAN": {"site_without_the_guest": {"neighbours": "3 Co at a mean 2.27 Å, 3 Si at a mean 2.55 Å and 3 Ta at a mean 2.67 Å", "Voronoi_volume_A3": 12.9}, "guest_off_that_site_A": 0.95, "guest_to_neighbours_A": {"Co": [2.15, 2.19], "Ta": [2.37, 2.38, 2.55, 2.81], "Si": [2.51, 3.13]}, "guest_Voronoi_volume_A3": 13.2, "largest_move_of_the_host_A": 0.28, "guest_Bader_charge_e": -1.19, "segregation_energy_eV": -0.75}}, {"form": "in place of Si, 1.0 Å from the plane", "such_places_per_nm2": 1.63, "r²SCAN": {"site_without_the_guest": {"neighbours": "3 Co at a mean 2.27 Å, 3 Si at a mean 2.59 Å and 3 Ta at a mean 2.68 Å", "Voronoi_volume_A3": 13.1}, "guest_to_neighbours_A": {"Co": [2.18, 2.19, 2.27], "Ta": [2.45, 2.53, 2.78], "Si": [2.76, 2.79, 2.84]}, "guest_Voronoi_volume_A3": 13.2, "largest_move_of_the_host_A": 0.13, "guest_Bader_charge_e": -1.04, "segregation_energy_eV": -0.66}}, {"form": "in place of Si, 1.0 Å from the plane", "such_places_per_nm2": 1.63, "r²SCAN": {"site_without_the_guest": {"neighbours": "3 Co at a mean 2.30 Å, 4 Ta at a mean 2.81 Å and 3 Si at a mean 2.65 Å", "Voronoi_volume_A3": 13.5}, "guest_to_neighbours_A": {"Co": [2.16, 2.3, 2.33], "Ta": [2.4, 2.51, 2.86, 2.99], "Si": [2.82, 2.86, 2.99, 3.35, 3.37]}, "guest_Voronoi_volume_A3": 13.3, "largest_move_of_the_host_A": 0.19, "guest_Bader_charge_e": -1.04, "segregation_energy_eV": -0.65}}, {"form": "in place of Si, 2.4 Å from the plane (the tightest site)", "such_places_per_nm2": 1.63, "r²SCAN": {"site_without_the_guest": {"neighbours": "4 Co at a mean 2.26 Å and 5 Si at a mean 2.55 Å", "Voronoi_volume_A3": 12.5}, "guest_to_neighbours_A": {"Co": [2.16, 2.16, 2.22, 2.24], "Si": [2.59, 2.65, 2.67, 2.7, 2.71, 3.1]}, "guest_Voronoi_volume_A3": 12.8, "largest_move_of_the_host_A": 0.13, "guest_Bader_charge_e": -0.7, "segregation_energy_eV": 0.3}}], "lowest_form": {"segregation_energy_eV": {"r²SCAN": -0.95, "PBEsol": -0.91, "RPBE": -0.84}, "agreement": "The methods agree on the sign. In r²SCAN, PBEsol and RPBE the interface binds the guest. They span 0.11 eV, or 12% of the largest."}, "cohesion": {"method": "The cell is parted between its two materials by 13 Å of vacuum, with a dipole correction, and relaxed. The change in the work of separation is the guest's energy on the faces less that in its lowest form at the interface (Rice and Wang's measure), so a positive one strengthens it and a negative one embrittles it. This is ideal brittle parting, with no plasticity, and it matters only as far as the guest gathers there. r²SCAN relaxed 2 of the potential's forms on the faces. The two materials stay joined at the cell's second interface.", "lab_check": "This sort missed its lab check, of the sign of a guest's effect on adhesion. With the guest in the lowest form that counted on either face, r²SCAN (in some cases r²SCAN+rVV10) had the right sign in 12 of 13 cases where it lowers a measured adhesion, and in 6 of 11 where it raises one (3 of 11 before we found values on oxides' faces unsound, and stopped counting them). With the guest kept on the wire's face those were 9 of 13 and 9 of 11. Most of the measurements are loose, and a bare face can be far more reactive than a real one.", "with_the_guest_on_the_face_of_the_wire": {"form": "in place of Si, 0.2 Å beyond the outermost plane of the face of CoSi2", "r²SCAN": {"site_without_the_guest": {"neighbours": "3 Co at a mean 2.27 Å and 3 Si at a mean 2.59 Å"}, "guest_to_neighbours_A": {"Co": [2.2, 2.2, 2.21], "Si": [2.75, 2.77, 2.8]}, "largest_move_of_the_host_A": 0.13, "guest_Bader_charge_e": -0.58, "change_in_work_function_eV": -0.04, "segregation_energy_eV": -2.03}, "change_in_work_of_separation_eV_per_guest": {"r²SCAN": -1.08, "PBEsol": -0.93, "RPBE": -1.09}, "at_this_coverage": {"r²SCAN": {"J_m2": -0.14, "percent_of_the_clean_work": -3.6}}, "agreement": "The methods agree on the sign. In r²SCAN, PBEsol and RPBE it lowers the work of this parting, which isn't the easiest. They span 0.16 eV, or 15% of the largest."}, "with_the_guest_on_the_face_of_the_other_material": {"form": "1.7 Å beyond the outermost plane of the face of Ta, with one Si site left empty on the other face", "r²SCAN": {"site_without_the_guest": {"neighbours": "3 Co at a mean 2.27 Å and 3 Si at a mean 2.59 Å"}, "guest_to_neighbours_A": {"Ta": [2.41, 2.41, 2.84, 2.84]}, "largest_move_of_the_host_A": 0.13, "guest_Bader_charge_e": -1.09, "change_in_work_function_eV": 0.02, "segregation_energy_eV": -3.14}, "change_in_work_of_separation_eV_per_guest": {"r²SCAN": -2.19, "PBEsol": -1.7, "RPBE": -2.32}, "at_this_coverage": {"r²SCAN": {"J_m2": -0.29, "percent_of_the_clean_work": -7.3}}, "agreement": "The methods agree on the sign. In r²SCAN, PBEsol and RPBE it lowers the work of separation of the interface. They span 0.62 eV, or 27% of the largest."}, "notes_on_the_results": {"doubts": ["The clean CoSi2 parts more easily within itself, so this isn't where the joint would break, and its own atoms may also gain by staying on the other face."]}}, "structure": {"about": "The lowest form at the interface, relaxed in r²SCAN, in Å, from the guest outwards. The interface is normal to z.", "cell": [[-7.517, 6.51, 0.0], [-11.276, -6.51, 0.0], [-0.964, 0.366, 21.66]], "atoms": "S 0.00 0.00 0.00; Co -0.12 -1.86 -0.96; Co 1.75 1.27 -0.31; Co -1.77 1.22 -0.44; Ta -0.03 0.84 2.17; Si 2.01 -0.89 -1.44; Si -2.14 -0.89 -1.33; Si 0.02 2.47 -1.35; Ta -0.14 -1.99 2.04; Si 1.60 -2.86 -0.05; Ta 2.56 -0.46 2.14; Si -1.75 -2.94 0.13; Si -1.81 1.26 -2.82; Si 1.90 1.24 -2.81; Ta -2.82 -0.92 2.13; Si 0.15 -2.05 -3.13; Si -3.80 0.36 0.13; Si -1.78 3.40 0.11; Si 3.88 0.27 0.13; Ta -2.62 1.97 2.15; Si 1.81 3.61 0.13; Co -1.80 -0.95 -3.53; Ta 0.19 3.63 2.16; Co 3.74 -2.02 -0.34; Ta 2.85 2.36 2.11; Co 2.01 -0.90 -3.68; Co 0.07 2.35 -3.59; Co -3.86 -1.95 -0.29; Si -0.05 -4.14 -1.45; Si 0.06 0.18 -4.39; Si 3.54 2.42 -1.26; Si -3.72 2.39 -1.33; Ta 2.37 -3.31 2.23; Co -0.04 4.69 -0.47; Ta -1.44 -0.02 4.49; Ta 1.15 -1.23 4.48; Ta 1.40 1.62 4.51; Si -3.74 -2.01 -2.84; Si 3.83 -2.02 -2.87; Ta -0.53 -4.80 2.09; Ta -3.16 -3.72 2.08; Si 0.05 4.55 -2.86; Ta -1.20 2.82 4.50; Ta -1.67 -2.85 4.45; Co -1.94 -5.20 -0.36; Co 0.06 -4.21 -3.73; Co -3.67 2.34 -3.59; Co 3.84 2.27 -3.48; Co 5.45 1.29 -1.06; Si -3.69 0.17 -4.35; Si -3.74 -4.10 -1.43; Si -1.79 -3.09 -4.52; Ta 5.14 -1.58 2.08; Si 1.99 -3.12 -4.47; Si -5.64 -0.86 -1.30; Si 5.59 -0.95 -1.45; Co -5.67 1.42 -0.49; Si 1.97 3.43 -4.34; Si -1.81 3.38 -4.46; Ta -5.47 0.41 2.13; Co 3.80 4.52 -0.40; Si 3.85 0.15 -4.52; Ta 5.48 1.26 2.05; Ta 3.98 0.40 4.46; Ta 0.91 -4.08 4.48; Si 1.89 5.68 -1.31; Ta -4.03 1.20 4.51; Si -1.80 -0.92 -5.86; Si -1.82 -5.25 -2.85; Ta 3.75 -2.44 4.50; Si 0.06 2.35 -5.89; Si 1.99 -0.96 -5.97; Si -5.59 1.28 -2.85; Ta -4.24 -1.63 4.52; Ta 3.01 5.25 2.14; Si 5.63 3.18 -0.02; Si 3.82 4.51 -2.79; Ta 1.61 4.46 4.51; Ta -5.69 -2.38 2.24; Co -3.62 -4.14 -3.70; Co 0.04 0.11 -6.67; Co -5.58 -0.92 -3.57; Si 5.82 1.20 -3.19; Ta -0.03 0.80 6.82; Co 5.70 -0.97 -3.74; Co 1.97 5.60 -3.58; Ta 4.19 3.24 4.50; Ta -0.29 -2.04 6.79; Si 7.19 0.42 -0.06; Ta 2.57 -0.41 6.81; Si 0.09 -4.19 -6.02; Si -3.66 2.36 -5.92; Si 3.84 2.33 -5.83; Si -7.45 0.20 0.10; Ta -2.85 -0.82 6.85; Ta -1.90 -5.69 4.49; Si 1.87 1.28 -7.17; Co -3.65 0.20 -6.63; Ta -2.62 2.01 6.81; Co 1.99 -3.12 -6.79; Co 2.00 3.46 -6.62; Co -1.80 -3.05 -6.87; Si -5.59 -3.08 -4.39; Ta 0.22 3.66 6.82; Ta 2.78 2.43 6.85; Co -1.79 3.40 -6.78; Si -1.76 1.23 -7.51; Si 0.15 -2.03 -7.56; Co 3.84 0.20 -6.87; Ta 2.32 -3.26 6.80; Ta 6.55 -0.83 4.48; Si -5.59 -0.90 -5.88; Si -3.64 -4.21 -5.98; Ta -6.84 -0.42 4.50; Ta 8.01 -0.06 2.21; Ta -3.07 -3.66 6.80; Si -3.77 -1.97 -7.17; Si 5.73 -0.94 -6.03; Ta -0.50 -4.88 6.79; Ta 6.79 2.03 4.48; Si 1.99 5.61 -5.91; Si -7.45 0.14 -4.44; Ta 5.15 -1.63 6.80; Ta 5.35 1.21 6.79; Ta -5.43 0.41 6.83; Si 0.13 4.46 -7.51; Si 3.87 -2.03 -7.57; Si 7.64 0.13 -4.48; Si 0.15 0.07 -8.94; Ta 3.01 5.27 6.81; Ta -5.67 -2.45 6.83; Ta 1.16 -1.29 9.06; Ta -1.38 0.03 9.22; Co 5.67 3.36 -6.67; Si -5.51 1.20 -7.51; Si -1.77 -5.29 -7.57; Ta 1.26 1.57 9.25; Si 3.88 4.49 -7.51; Si -3.51 0.17 -8.90; Si 5.79 1.23 -7.55; Ta -1.25 2.90 9.08; Co 2.24 1.18 -9.29; Si -1.49 -3.21 -9.09; Ta -1.74 -2.79 9.19; Si 2.12 3.42 -8.90; Si -1.71 3.32 -9.04; Si 2.06 -3.17 -9.06; Si 4.15 0.04 -9.09; Ta 3.90 0.47 9.19; Co -7.43 0.14 -6.78; Ta 0.94 -4.07 9.16; Ta -4.00 1.14 9.21; Co -3.40 -2.08 -9.29; Ta 3.74 -2.41 9.16; Co -1.62 1.20 -10.01; Co 7.63 0.14 -6.79; Co 0.27 -2.09 -10.07; Ta 1.64 4.40 9.21; Ta -4.37 -1.68 9.25; Ta 7.96 0.00 6.80; Si 0.51 2.07 -10.30; Si 2.06 -0.71 -10.33; Ta 4.26 3.29 9.22; Si -1.82 -1.07 -10.48; Co 0.23 4.31 -9.88; Co 3.89 -2.05 -9.96; Ta -1.90 -5.67 9.16; Si -5.48 -3.18 -8.94; Si -3.63 2.28 -10.46; Ta 6.58 -0.82 9.16; Co -5.41 1.06 -9.88; Si 3.82 2.19 -10.48; Si 0.25 -4.40 -10.48; Ta -6.89 -0.35 9.08; Co -1.74 -5.31 -9.96; Ta 6.80 1.96 9.06; Si -5.12 -1.19 -10.30; Si -3.58 -3.97 -10.33; Si -7.34 0.07 -9.04; Co 4.02 4.46 -10.01; Co 5.91 1.16 -10.07; Si 7.69 0.09 -9.06; Si 2.00 5.54 -10.46; Si 5.89 -1.15 -10.48"}, "run_times": ["relaxations with the learned potential PET-MAD, which propose the guest's sites, 3 runs (96 to 184 atoms): 55 to 466 s each on 16 vCPUs (AMD EPYC, Intel Xeon).", "r²SCAN relaxation, 2 runs (96 atoms): 67 to 70 s each on 8 vCPUs (AMD EPYC).", "r²SCAN single point, with a search for lower electronic states, in the DFT code, 2 runs (96 atoms): 477 to 478 s each on 8 vCPUs (AMD EPYC).", "PBEsol stresses of the perfect crystal, for its lattice, in the DFT code (3 atoms): 6 s on 16 vCPUs (AMD EPYC).", "PBEsol single point, with a search for lower electronic states, in the DFT code, 2 runs (96 atoms): 164 to 176 s each on 8 vCPUs (AMD EPYC).", "RPBE stresses of the perfect crystal, for its lattice, in the DFT code (3 atoms): 6 s on 16 vCPUs (AMD EPYC).", "RPBE single point, with a search for lower electronic states, in the DFT code, 2 runs (96 atoms): 163 to 199 s each on 8 vCPUs (AMD EPYC).", "r²SCAN relaxation, 3 runs (184 atoms): 453 to 2,388 s each on 16 vCPUs (AMD EPYC, Intel Xeon).", "r²SCAN relaxation, 8 runs (184 atoms): 17 to 27 s each on one H100.", "r²SCAN single point, with a search for lower electronic states, in the DFT code, 3 runs (184 atoms): 1,674 to 2,304 s each on 16 vCPUs (AMD EPYC).", "r²SCAN single point, with a search for lower electronic states, in the DFT code, 6 runs (184 atoms): 63 to 154 s each on one H100.", "PBEsol single point, with a search for lower electronic states, in the DFT code (184 atoms): 668 s on 16 vCPUs (Intel Xeon).", "PBEsol single point, with a search for lower electronic states, in the DFT code, 2 runs (184 atoms): 32 to 48 s each on one H200.", "RPBE single point, with a search for lower electronic states, in the DFT code (184 atoms): 1,146 s on 16 vCPUs (Intel Xeon).", "RPBE single point, with a search for lower electronic states, in the DFT code, 2 runs (184 atoms): 38 to 48 s each on one H200.", "r²SCAN relaxation (184 atoms): 28 s on one H200.", "r²SCAN single point, with a search for lower electronic states, in the DFT code (184 atoms): 106 s on one H200.", "PBEsol single point, with a search for lower electronic states, in the DFT code, 2 runs (184 atoms): 41 s each on one H100.", "RPBE single point, with a search for lower electronic states, in the DFT code, 2 runs (184 atoms): 44 s each on one H100."]}